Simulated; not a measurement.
{"formula": "CuFe2S3", "space_group": "Pnma", "property": "the elastic constants, and the bulk, shear and Young's moduli", "method": {"name": "small strains, starting from the crystal as relaxed in r²SCAN+D3", "program": "our DFT code", "run_in": "r²SCAN+D3", "as_run": ["Our DFT code strained the relaxed crystal, in r²SCAN+D3."], "in_general": "The cell is strained slightly along each independent direction, its atoms are relaxed, and the elastic constants are read from the stresses, in the ground state's own method and magnetic order. The moduli are Hill's means for a dense polycrystal at 0 K. They say how a perfect crystal gives at first, and nothing of when it yields or breaks. Our DFT code, VASP or ABINIT gives the forces and stresses, and our own scripts fit the constants to them. Outside our DFT code they also relax the atoms, and they correct VASP's stress for its cutoff."}, "notes": ["Our DFT code strained the relaxed crystal, in r²SCAN+D3."], "caution": "Some of these results are doubtful; see the notes after them.", "values": {"bulk_modulus_in_GPa": 73, "shear_modulus_in_GPa": 25, "Young's_modulus_in_GPa": 67}, "structure": {"cell": {"a": 6.177, "b": 10.947, "c": 6.383}, "sites": [["Cu", "4c", 0.116, 0.25, 0.0805], ["Fe", "8d", 0.1298, 0.0859, 0.5838], ["S", "4c", 0.2513, 0.25, 0.4097], ["S", "8d", 0.2396, 0.5849, 0.4117]], "relaxed_in": "r²SCAN+D3", "starting_structure": "a measured one from the Crystallography Open Database"}, "notes_on_the_results": {"notes": ["Elastic constants in GPa (atoms relaxed under strains of about 1%, x along a and y in the plane of a and b): C₁₁ = 116, C₁₂ = 49.3, C₁₃ = 51.0, C₂₂ = 110, C₂₃ = 58.0, C₃₃ = 112, C₄₄ = 25.6, C₅₅ = 23.1, C₆₆ = 18.8.", "A polycrystal, by Hill's mean: bulk modulus 72.8 GPa, shear modulus 25.1 GPa, Young's modulus 67.5 GPa, Poisson's ratio 0.35."], "on_the_method": {"caveats": ["D3's coefficients change steeply with this crystal's size, which may have given it a false cell, energy, modulus or magnetic order."]}}, "run_times": {"this_calculation": ["Our DFT code, r²SCAN+D3 relaxation in a fixed cell for the elastic constants, 7 runs (24 atoms, 120 k-points, spin-polarised): from 61 s (2 steps) to 3.0 min (4 steps) on 16 vCPUs, summing to 12 min."]}}